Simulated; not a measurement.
{"material": "amorphous Al₀.₉Mg₀.₁O₁.₄₅ on Ge", "family": "amorphous insulators on silicon, germanium and other cubic channels", "design": {"channel": "Ge", "host": "Al", "guest": "Mg", "share": 0.1, "nitrogen": 0}, "what": "one periodic stack of amorphous Al₀.₉Mg₀.₁O₁.₄₅ and Ge(001), with two interfaces", "formula": "Al56Mg6Ge88O106", "method": "A stack is periodic, with two abrupt interfaces on Ge(001), and has no native oxide, interlayer, hydrogen or fixed charge. The insulator has just enough extra anions to take the electrons of the faces' cut bonds. The insulator was melted and quenched between the faces by the learned potential PET-MAD, with every mass set to 25 u, under restraints that keep the channel whole, its back bonds free of anions, the anions apart and the film unpolarised. Then r²SCAN relaxed it for up to about eight steps at one k-point, with the channel's inner planes held, and lined up the two sides by the potentials at their atoms. The insulator's edges are medians over 6 cells of the glass alone, which PET-MAD quenched and r²SCAN relaxed. They are from PBE0 with 1/ε∞ of exact exchange, in one snapshot of PET-MAD's zero-point and 300 K vibrations. The channel's edges are HSE06's at r²SCAN's lattice, with the valence edge raised as spin–orbit coupling raises r²SCAN's. The code is our DFT code, but for the channel's lattice and spin–orbit shift and the glass's ε∞, which are VASP's.", "check_against_measurements": {"summary": "This method failed its check, against internal photoemission from one group on 12 channels and photoemission from seven groups on silicon. Between channels, a change in the insulator's conduction edge over the channel's valence edge was 0.68 eV off (root mean square), where 0.5 was allowed and predicting no change gives 0.70. A change of insulator was 0.69 eV off for electrons, against 0.64, and 0.87 for holes, against 0.92. Without silica, both were about twice as far off as predicting no change. Against internal photoemission, the conduction edges of insulators other than silica lay 0.5 eV too low on silicon, on average, and 0.5 eV too high on germanium. Barriers for holes were 0.7 eV too high on average, and Al₂O₃'s and HfO₂'s on silicon 0.9 to 2.3 eV too high. Nine of the alloy channels weren't compared, SiGe among them. The channel's gap, which the barrier for electrons subtracts, is unchecked, as are the density, the permittivity and the bonds.", "properties": {}}, "caveats": ["The potential feels no long-range field, and it sets where the ions near the interface end up, and so the interface's dipole. Melting eight pairs again in r²SCAN moved their mean barriers by up to 0.7 eV, and the standard errors leave that out.", "A stack has a gap if r²SCAN gives it over 0.3 eV at its one k-point. The others are averaged in, and the mean is unsound if they are the majority.", "By our own rule, a cell is partly crystallised if its cations' strongest Bragg peak is over half a perfect crystal's. Glassy ones have 0.15 to 0.4 of it, and some lie between.", "The hybrid's gaps of these glasses can miss those of real films by about 2 eV either way. Silica's is 9.9 eV against a measured 8.9 (Afanas'ev and Stesmans, 2000)."], "against_photoemission": "This very pair wasn't compared. In the check's Al₂O₃ on Ge, the insulator's conduction edge over the channel's valence edge is 0.58 eV above one group's measured value, and the barrier for holes is 0.48 eV above what follows from that group's gap of the insulator. This design may miss by another amount.", "this_stack": {"electron_barrier_ev": 2.712, "hole_barrier_ev": 3.754, "r2scan_gap_at_one_k_point_ev": 0.864}, "mean_of_all_stacks": {"electron_barrier_ev": 2.926, "hole_barrier_ev": 3.541, "percent_with_a_gap": 90.0}, "partly_crystallised": false, "strongest_bragg_peak_of_the_cations": 0.158, "mean_atom_of_the_channel_faces": {"bonds_to_insulator_anions": 2.0, "bonds_to_insulator_cations": 0.188, "bonds_along_the_face": 0.0, "share_with_under_four_bonds": 0.0}, "largest_force_left_ev_angstrom": 0.097, "quench_ps": 13.8, "structure_from_learned_potential": {"lattice_angstrom": [[11.361, 0.0, 0.0], [0.0, 11.361, 0.0], [0.0, 0.0, 32.061]], "sites_fractional": [["Ge", 0.0067, 0.0292, 0.4436], ["Ge", 0.2347, 0.2226, 0.4455], ["Ge", 0.9941, 0.5106, 0.4359], ["Ge", 0.2905, 0.7845, 0.4403], ["Ge", 0.487, 0.0023, 0.436], ["Ge", 0.7935, 0.2747, 0.4434], ["Ge", 0.5079, 0.5158, 0.4415], ["Ge", 0.7224, 0.7424, 0.449], ["Ge", 0.1364, 0.3792, 0.4019], ["Ge", 0.367, 0.1305, 0.3945], ["Ge", 0.1218, 0.8781, 0.4038], ["Ge", 0.3796, 0.6359, 0.3949], ["Ge", 0.6283, 0.3719, 0.4026], ["Ge", 0.8853, 0.1338, 0.3942], ["Ge", 0.6266, 0.8794, 0.3989], ["Ge", 0.8634, 0.638, 0.3987], ["Ge", 0.0115, 0.2616, 0.3535], ["Ge", 0.2447, 0.9969, 0.3545], ["Ge", 0.0, 0.7548, 0.3565], ["Ge", 0.2538, 0.5024, 0.3551], ["Ge", 0.502, 0.2531, 0.3554], ["Ge", 0.7529, 0.003, 0.3552], ["Ge", 0.5091, 0.7553, 0.3526], ["Ge", 0.7474, 0.5007, 0.3556], ["Ge", 0.125, 0.125, 0.3101], ["Ge", 0.375, 0.375, 0.3101], ["Ge", 0.125, 0.625, 0.3101], ["Ge", 0.375, 0.875, 0.3101], ["Ge", 0.625, 0.125, 0.3101], ["Ge", 0.875, 0.375, 0.3101], ["Ge", 0.625, 0.625, 0.3101], ["Ge", 0.875, 0.875, 0.3101], ["Ge", 0.0, 0.0, 0.2658], ["Ge", 0.25, 0.25, 0.2658], ["Ge", 0.0, 0.5, 0.2658], ["Ge", 0.25, 0.75, 0.2658], ["Ge", 0.5, 0.0, 0.2658], ["Ge", 0.75, 0.25, 0.2658], ["Ge", 0.5, 0.5, 0.2658], ["Ge", 0.75, 0.75, 0.2658], ["Ge", 0.125, 0.375, 0.2215], ["Ge", 0.375, 0.125, 0.2215], ["Ge", 0.125, 0.875, 0.2215], ["Ge", 0.375, 0.625, 0.2215], ["Ge", 0.625, 0.375, 0.2215], ["Ge", 0.875, 0.125, 0.2215], ["Ge", 0.625, 0.875, 0.2215], ["Ge", 0.875, 0.625, 0.2215], ["Ge", 0.0, 0.25, 0.1772], ["Ge", 0.25, 0.0, 0.1772], ["Ge", 0.0, 0.75, 0.1772], ["Ge", 0.25, 0.5, 0.1772], ["Ge", 0.5, 0.25, 0.1772], ["Ge", 0.75, 0.0, 0.1772], ["Ge", 0.5, 0.75, 0.1772], ["Ge", 0.75, 0.5, 0.1772], ["Ge", 0.125, 0.125, 0.1329], ["Ge", 0.375, 0.375, 0.1329], ["Ge", 0.125, 0.625, 0.1329], ["Ge", 0.375, 0.875, 0.1329], ["Ge", 0.625, 0.125, 0.1329], ["Ge", 0.875, 0.375, 0.1329], ["Ge", 0.625, 0.625, 0.1329], ["Ge", 0.875, 0.875, 0.1329], ["Ge", 0.0025, 0.9951, 0.0884], ["Ge", 0.2514, 0.2507, 0.0883], ["Ge", 0.0059, 0.4923, 0.0869], ["Ge", 0.2518, 0.7535, 0.0894], ["Ge", 0.514, 0.9921, 0.0893], ["Ge", 0.7513, 0.2531, 0.0872], ["Ge", 0.5096, 0.4951, 0.0867], ["Ge", 0.756, 0.7507, 0.0868], ["Ge", 0.128, 0.3642, 0.0394], ["Ge", 0.4062, 0.1429, 0.0519], ["Ge", 0.1422, 0.8867, 0.0435], ["Ge", 0.3856, 0.6323, 0.0485], ["Ge", 0.6441, 0.3847, 0.0382], ["Ge", 0.8759, 0.1203, 0.0468], ["Ge", 0.6377, 0.8746, 0.0393], ["Ge", 0.8965, 0.6351, 0.0447], ["Ge", 0.0122, 0.2095, 0.9972], ["Ge", 0.3026, 0.006, 0.0101], ["Ge", 0.0523, 0.7317, 0.999], ["Ge", 0.2684, 0.5023, 0.0067], ["Ge", 0.5316, 0.2382, 0.9966], ["Ge", 0.7435, 0.0241, 0.9965], ["Ge", 0.4835, 0.7709, 0.9987], ["Ge", 0.7652, 0.5341, 0.9977], ["O", 0.4811, 0.3236, 0.7676], ["Al", 0.0739, 0.0478, 0.8479], ["Al", 0.0927, 0.5298, 0.5246], ["Al", 0.5562, 0.0341, 0.5303], ["O", 0.0583, 0.0974, 0.9614], ["O", 0.7747, 0.8608, 0.5824], ["Al", 0.0426, 0.5162, 0.8658], ["O", 0.6527, 0.2519, 0.8233], ["O", 0.4351, 0.7776, 0.6171], ["Al", 0.6827, 0.7126, 0.781], ["O", 0.283, 0.8344, 0.56], ["O", 0.0358, 0.8927, 0.5782], ["Al", 0.4234, 0.49, 0.6838], ["Al", 0.0661, 0.9377, 0.7607], ["O", 0.8137, 0.0035, 0.9487], ["O", 0.5627, 0.066, 0.4774], ["O", 0.9747, 0.7071, 0.6904], ["Al", 0.4742, 0.6147, 0.8499], ["O", 0.9186, 0.1337, 0.6962], ["Mg", 0.0993, 0.2845, 0.6443], ["O", 0.2257, 0.467, 0.5106], ["O", 0.4733, 0.0202, 0.7272], ["O", 0.2995, 0.4263, 0.7035], ["Al", 0.6309, 0.219, 0.6447], ["O", 0.4852, 0.2585, 0.9437], ["Al", 0.0044, 0.4469, 0.7816], ["Al", 0.4092, 0.1382, 0.9198], ["Mg", 0.3045, 0.312, 0.7508], ["Al", 0.3607, 0.0607, 0.8471], ["Al", 0.4873, 0.2626, 0.8232], ["O", 0.4753, 0.225, 0.6427], ["O", 0.2635, 0.2561, 0.6341], ["O", 0.1064, 0.3586, 0.9359], ["Mg", 0.6801, 0.1096, 0.8606], ["O", 0.9903, 0.4262, 0.5414], ["O", 0.6184, 0.6206, 0.4635], ["Al", 0.4852, 0.6332, 0.6006], ["O", 0.0612, 0.4618, 0.6654], ["O", 0.4903, 0.4743, 0.4968], ["O", 0.8746, 0.4924, 0.9624], ["Al", 0.154, 0.4854, 0.7104], ["O", 0.1339, 0.3986, 0.757], ["O", 0.9293, 0.5197, 0.7438], ["O", 0.4182, 0.0688, 0.5541], ["Al", 0.3197, 0.702, 0.7324], ["O", 0.3626, 0.5575, 0.818], ["Al", 0.8354, 0.097, 0.5208], ["O", 0.7896, 0.1322, 0.7686], ["Al", 0.5816, 0.6787, 0.6923], ["Al", 0.3485, 0.1414, 0.661], ["O", 0.1157, 0.1302, 0.4609], ["Al", 0.8477, 0.9982, 0.7913], ["O", 0.4974, 0.1366, 0.8668], ["O", 0.3743, 0.9933, 0.6361], ["O", 0.3116, 0.5415, 0.9015], ["Al", 0.3053, 0.4637, 0.8527], ["O", 0.809, 0.5094, 0.6711], ["Al", 0.5917, 0.9296, 0.7271], ["O", 0.2183, 0.9862, 0.7618], ["O", 0.5663, 0.667, 0.8104], ["O", 0.274, 0.1792, 0.8927], ["O", 0.0577, 0.9203, 0.704], ["O", 0.9036, 0.2467, 0.956], ["O", 0.1738, 0.6208, 0.9781], ["O", 0.4411, 0.627, 0.7089], ["O", 0.1599, 0.4106, 0.8551], ["O", 0.9215, 0.6658, 0.6109], ["O", 0.5706, 0.4388, 0.6925], ["O", 0.0355, 0.9808, 0.8968], ["Al", 0.3621, 0.4484, 0.5298], ["O", 0.1545, 0.7593, 0.6357], ["Al", 0.1263, 0.7681, 0.6877], ["Al", 0.052, 0.8054, 0.9024], ["Al", 0.6724, 0.4737, 0.6476], ["O", 0.54, 0.8896, 0.5517], ["O", 0.2264, 0.7923, 0.9132], ["Al", 0.9267, 0.2726, 0.8575], ["Al", 0.9955, 0.0297, 0.6686], ["O", 0.618, 0.1106, 0.9826], ["O", 0.7381, 0.9621, 0.715], ["O", 0.894, 0.9299, 0.6438], ["O", 0.9079, 0.0078, 0.4846], ["Al", 0.9128, 0.816, 0.6051], ["O", 0.7365, 0.4663, 0.5232], ["Al", 0.9515, 0.5841, 0.6563], ["Al", 0.2887, 0.6905, 0.5356], ["O", 0.7647, 0.9589, 0.836], ["O", 0.2137, 0.9846, 0.8439], ["O", 0.4203, 0.4837, 0.6286], ["Al", 0.8641, 0.3934, 0.5158], ["Al", 0.9735, 0.7339, 0.8063], ["Al", 0.7974, 0.8137, 0.8564], ["O", 0.3062, 0.1677, 0.7134], ["Mg", 0.8779, 0.8469, 0.7039], ["O", 0.6031, 0.6154, 0.6419], ["O", 0.408, 0.9508, 0.8106], ["O", 0.1114, 0.8087, 0.7919], ["O", 0.9097, 0.3291, 0.8062], ["Al", 0.3825, 0.8322, 0.9082], ["O", 0.9343, 0.4109, 0.8833], ["Al", 0.4029, 0.9184, 0.5822], ["Al", 0.9244, 0.0897, 0.9261], ["O", 0.435, 0.7676, 0.8614], ["Al", 0.3086, 0.1782, 0.5409], ["O", 0.5505, 0.5575, 0.8938], ["O", 0.9559, 0.7979, 0.8583], ["Al", 0.6667, 0.7981, 0.5495], ["Al", 0.165, 0.2885, 0.8921], ["Al", 0.9538, 0.3856, 0.938], ["Al", 0.7689, 0.2777, 0.7887], ["Al", 0.4036, 0.8595, 0.6641], ["Mg", 0.4495, 0.4292, 0.9208], ["Al", 0.2559, 0.8812, 0.8011], ["O", 0.6051, 0.8474, 0.7734], ["O", 0.0736, 0.1097, 0.6319], ["O", 0.844, 0.1599, 0.8807], ["O", 0.0337, 0.5931, 0.4783], ["O", 0.3491, 0.7667, 0.7797], ["O", 0.9081, 0.0871, 0.5695], ["O", 0.8098, 0.7152, 0.8104], ["Al", 0.2112, 0.6359, 0.9237], ["Al", 0.7816, 0.0173, 0.597], ["Al", 0.4797, 0.8102, 0.8077], ["O", 0.6021, 0.6555, 0.5588], ["O", 0.6704, 0.3482, 0.6194], ["Al", 0.1468, 0.7867, 0.5846], ["O", 0.3768, 0.4427, 0.9765], ["Al", 0.6214, 0.5552, 0.5171], ["O", 0.9999, 0.0392, 0.8005], ["O", 0.3212, 0.2356, 0.4895], ["O", 0.6614, 0.6229, 0.9723], ["Al", 0.0605, 0.054, 0.5799], ["O", 0.6972, 0.6463, 0.7301], ["O", 0.0628, 0.1988, 0.864], ["O", 0.49, 0.7553, 0.9419], ["O", 0.0145, 0.5738, 0.8163], ["O", 0.3758, 0.3197, 0.5614], ["O", 0.1752, 0.1173, 0.5537], ["O", 0.7343, 0.7885, 0.5002], ["O", 0.6585, 0.2163, 0.7012], ["O", 0.3783, 0.9848, 0.9017], ["O", 0.7051, 0.0907, 0.6347], ["Mg", 0.1917, 0.0365, 0.9252], ["O", 0.3001, 0.6938, 0.4829], ["Al", 0.3876, 0.3333, 0.6157], ["O", 0.3065, 0.0966, 0.9654], ["O", 0.7098, 0.7618, 0.8946], ["O", 0.7015, 0.0625, 0.5467], ["Al", 0.7747, 0.1128, 0.7111], ["O", 0.4163, 0.3587, 0.8602], ["O", 0.8896, 0.4004, 0.4574], ["Al", 0.3508, 0.0696, 0.7549], ["O", 0.1426, 0.6592, 0.5524], ["O", 0.3833, 0.9015, 0.4574], ["Al", 0.5923, 0.3309, 0.7312], ["O", 0.1841, 0.6371, 0.7189], ["O", 0.3857, 0.5877, 0.5586], ["O", 0.3693, 0.8772, 0.9887], ["O", 0.3574, 0.1683, 0.8017], ["O", 0.5464, 0.8274, 0.6881], ["Al", 0.619, 0.6711, 0.9223], ["O", 0.8166, 0.2408, 0.4994], ["O", 0.9107, 0.8701, 0.7653], ["O", 0.0018, 0.7954, 0.9537], ["O", 0.0762, 0.6335, 0.8976], ["O", 0.7257, 0.3891, 0.7526], ["Al", 0.7909, 0.5131, 0.7261], ["O", 0.2903, 0.8196, 0.6978]]}, "structure_after_r2scan": {"lattice_angstrom": [[11.361, 0.0, 0.0], [0.0, 11.361, 0.0], [0.0, 0.0, 32.061]], "sites_fractional": [["Ge", 0.9935, 0.0276, 0.4438], ["Ge", 0.2208, 0.2198, 0.4443], ["Ge", 0.9784, 0.505, 0.4371], ["Ge", 0.2791, 0.7786, 0.4396], ["Ge", 0.4746, 0.9945, 0.4366], ["Ge", 0.7798, 0.269, 0.4426], ["Ge", 0.4955, 0.5128, 0.4399], ["Ge", 0.7092, 0.7368, 0.4492], ["Ge", 0.1263, 0.3801, 0.4032], ["Ge", 0.3584, 0.1266, 0.3954], ["Ge", 0.1123, 0.8765, 0.405], ["Ge", 0.3704, 0.6341, 0.394], ["Ge", 0.6178, 0.3687, 0.4026], ["Ge", 0.8756, 0.1313, 0.3941], ["Ge", 0.6182, 0.8772, 0.3994], ["Ge", 0.8549, 0.6352, 0.399], ["Ge", 0.0065, 0.2581, 0.3539], ["Ge", 0.2394, 0.9925, 0.3545], ["Ge", 0.9956, 0.7515, 0.3564], ["Ge", 0.2476, 0.4977, 0.3545], ["Ge", 0.4958, 0.2472, 0.3549], ["Ge", 0.7476, 0.9987, 0.3545], ["Ge", 0.505, 0.7511, 0.3523], ["Ge", 0.7423, 0.4968, 0.3554], ["Ge", 0.125, 0.125, 0.3101], ["Ge", 0.375, 0.375, 0.3101], ["Ge", 0.125, 0.625, 0.3101], ["Ge", 0.375, 0.875, 0.3101], ["Ge", 0.625, 0.125, 0.3101], ["Ge", 0.875, 0.375, 0.3101], ["Ge", 0.625, 0.625, 0.3101], ["Ge", 0.875, 0.875, 0.3101], ["Ge", 0.0, 0.0, 0.2658], ["Ge", 0.25, 0.25, 0.2658], ["Ge", 0.0, 0.5, 0.2658], ["Ge", 0.25, 0.75, 0.2658], ["Ge", 0.5, 0.0, 0.2658], ["Ge", 0.75, 0.25, 0.2658], ["Ge", 0.5, 0.5, 0.2658], ["Ge", 0.75, 0.75, 0.2658], ["Ge", 0.125, 0.375, 0.2215], ["Ge", 0.375, 0.125, 0.2215], ["Ge", 0.125, 0.875, 0.2215], ["Ge", 0.375, 0.625, 0.2215], ["Ge", 0.625, 0.375, 0.2215], ["Ge", 0.875, 0.125, 0.2215], ["Ge", 0.625, 0.875, 0.2215], ["Ge", 0.875, 0.625, 0.2215], ["Ge", 0.0, 0.25, 0.1772], ["Ge", 0.25, 0.0, 0.1772], ["Ge", 0.0, 0.75, 0.1772], ["Ge", 0.25, 0.5, 0.1772], ["Ge", 0.5, 0.25, 0.1772], ["Ge", 0.75, 0.0, 0.1772], ["Ge", 0.5, 0.75, 0.1772], ["Ge", 0.75, 0.5, 0.1772], ["Ge", 0.125, 0.125, 0.1329], ["Ge", 0.375, 0.375, 0.1329], ["Ge", 0.125, 0.625, 0.1329], ["Ge", 0.375, 0.875, 0.1329], ["Ge", 0.625, 0.125, 0.1329], ["Ge", 0.875, 0.375, 0.1329], ["Ge", 0.625, 0.625, 0.1329], ["Ge", 0.875, 0.875, 0.1329], ["Ge", 0.0003, 0.9946, 0.0887], ["Ge", 0.2488, 0.2516, 0.0887], ["Ge", 0.0036, 0.491, 0.087], ["Ge", 0.2498, 0.7543, 0.0896], ["Ge", 0.5113, 0.9931, 0.0893], ["Ge", 0.7486, 0.254, 0.0872], ["Ge", 0.5063, 0.4964, 0.0869], ["Ge", 0.7545, 0.7503, 0.0875], ["Ge", 0.1199, 0.3579, 0.0385], ["Ge", 0.3965, 0.1383, 0.0516], ["Ge", 0.1336, 0.8815, 0.0426], ["Ge", 0.3761, 0.6272, 0.0481], ["Ge", 0.6339, 0.3808, 0.0373], ["Ge", 0.8693, 0.1162, 0.0474], ["Ge", 0.6298, 0.8683, 0.0396], ["Ge", 0.8884, 0.6293, 0.0451], ["Ge", 0.0024, 0.1987, 0.9958], ["Ge", 0.2918, 0.0022, 0.0104], ["Ge", 0.0415, 0.7246, 0.9993], ["Ge", 0.2582, 0.4966, 0.0067], ["Ge", 0.5197, 0.2307, 0.9967], ["Ge", 0.7342, 0.0187, 0.9986], ["Ge", 0.4718, 0.7663, 0.9993], ["Ge", 0.7582, 0.5276, 0.9979], ["O", 0.4544, 0.3132, 0.7671], ["Al", 0.051, 0.0364, 0.8476], ["Al", 0.0699, 0.517, 0.5266], ["Al", 0.5371, 0.0263, 0.5314], ["O", 0.0447, 0.0835, 0.9613], ["O", 0.752, 0.853, 0.5829], ["Al", 0.0261, 0.5039, 0.8659], ["O", 0.6293, 0.2392, 0.8214], ["O", 0.4086, 0.7666, 0.6159], ["Al", 0.6618, 0.707, 0.779], ["O", 0.2608, 0.8233, 0.5582], ["O", 0.0146, 0.8813, 0.5771], ["Al", 0.3974, 0.4817, 0.6829], ["Al", 0.0402, 0.9284, 0.7597], ["O", 0.8009, 0.9917, 0.9508], ["O", 0.549, 0.0567, 0.4787], ["O", 0.9488, 0.699, 0.6889], ["Al", 0.4609, 0.6036, 0.8492], ["O", 0.8964, 0.1233, 0.6944], ["Mg", 0.073, 0.2753, 0.6428], ["O", 0.2025, 0.457, 0.5105], ["O", 0.4499, 0.0165, 0.7282], ["O", 0.2737, 0.4184, 0.703], ["Al", 0.6058, 0.2122, 0.6438], ["O", 0.4697, 0.2466, 0.9439], ["Al", 0.9766, 0.4362, 0.7809], ["Al", 0.3911, 0.1282, 0.919], ["Mg", 0.2771, 0.3028, 0.7496], ["Al", 0.3377, 0.0492, 0.847], ["Al", 0.4642, 0.25, 0.8222], ["O", 0.45, 0.2125, 0.6411], ["O", 0.2387, 0.249, 0.6336], ["O", 0.0929, 0.3412, 0.9359], ["Mg", 0.6588, 0.0995, 0.8593], ["O", 0.9684, 0.4125, 0.544], ["O", 0.6041, 0.6151, 0.4633], ["Al", 0.4611, 0.623, 0.5995], ["O", 0.0343, 0.4531, 0.6649], ["O", 0.4705, 0.4676, 0.4947], ["O", 0.8713, 0.4803, 0.9649], ["Al", 0.128, 0.4765, 0.7096], ["O", 0.1053, 0.3891, 0.7556], ["O", 0.8995, 0.5154, 0.7453], ["O", 0.3966, 0.0589, 0.5537], ["Al", 0.2935, 0.6923, 0.7319], ["O", 0.3467, 0.5468, 0.8188], ["Al", 0.8145, 0.0899, 0.5211], ["O", 0.7662, 0.1235, 0.765], ["Al", 0.5547, 0.6723, 0.6912], ["Al", 0.3213, 0.1316, 0.6598], ["O", 0.0981, 0.1339, 0.4601], ["Al", 0.8247, 0.9937, 0.789], ["O", 0.476, 0.1256, 0.866], ["O", 0.3469, 0.9826, 0.6352], ["O", 0.2935, 0.5305, 0.9023], ["Al", 0.2886, 0.4537, 0.8534], ["O", 0.7828, 0.5006, 0.6706], ["Al", 0.5649, 0.9228, 0.7258], ["O", 0.1933, 0.976, 0.762], ["O", 0.5486, 0.658, 0.8093], ["O", 0.2547, 0.1631, 0.8913], ["O", 0.0373, 0.9104, 0.7026], ["O", 0.8897, 0.2339, 0.9558], ["O", 0.161, 0.6144, 0.9784], ["O", 0.4149, 0.6186, 0.7079], ["O", 0.1435, 0.3995, 0.8553], ["O", 0.8972, 0.6556, 0.6097], ["O", 0.5439, 0.4295, 0.6918], ["O", 0.0127, 0.9691, 0.8967], ["Al", 0.3414, 0.4362, 0.5275], ["O", 0.1325, 0.7501, 0.6351], ["Al", 0.1009, 0.759, 0.6868], ["Al", 0.0297, 0.7939, 0.902], ["Al", 0.6458, 0.4654, 0.6472], ["O", 0.52, 0.8813, 0.5524], ["O", 0.2111, 0.7839, 0.914], ["Al", 0.9044, 0.2612, 0.8572], ["Al", 0.9763, 0.0198, 0.6678], ["O", 0.6122, 0.1083, 0.9843], ["O", 0.7094, 0.9529, 0.7115], ["O", 0.873, 0.9223, 0.6423], ["O", 0.8939, 0.0059, 0.485], ["Al", 0.891, 0.8059, 0.604], ["O", 0.7163, 0.4585, 0.5222], ["Al", 0.9248, 0.5751, 0.6554], ["Al", 0.2661, 0.678, 0.534], ["O", 0.7444, 0.9514, 0.8342], ["O", 0.1901, 0.9711, 0.8447], ["O", 0.3948, 0.4741, 0.6279], ["Al", 0.8443, 0.3854, 0.5159], ["Al", 0.9536, 0.7169, 0.8068], ["Al", 0.7766, 0.8068, 0.8544], ["O", 0.2776, 0.1578, 0.7124], ["Mg", 0.8509, 0.8395, 0.702], ["O", 0.5768, 0.6069, 0.6414], ["O", 0.3829, 0.9372, 0.8113], ["O", 0.0843, 0.7981, 0.7909], ["O", 0.8841, 0.3183, 0.8061], ["Al", 0.368, 0.8206, 0.9075], ["O", 0.9185, 0.3986, 0.8838], ["Al", 0.3799, 0.9074, 0.5809], ["Al", 0.9071, 0.0785, 0.9261], ["O", 0.4195, 0.7549, 0.8614], ["Al", 0.2883, 0.1685, 0.5399], ["O", 0.5352, 0.5469, 0.8935], ["O", 0.934, 0.7844, 0.8583], ["Al", 0.646, 0.7891, 0.5496], ["Al", 0.1478, 0.2741, 0.8907], ["Al", 0.9414, 0.3723, 0.9381], ["Al", 0.745, 0.2661, 0.7866], ["Al", 0.3744, 0.8477, 0.6625], ["Mg", 0.4333, 0.4189, 0.9205], ["Al", 0.2312, 0.8703, 0.8008], ["O", 0.5794, 0.8388, 0.7717], ["O", 0.0554, 0.0976, 0.631], ["O", 0.8227, 0.1493, 0.8812], ["O", 0.0046, 0.5823, 0.4821], ["O", 0.3235, 0.7543, 0.7796], ["O", 0.8887, 0.0785, 0.5696], ["O", 0.7906, 0.7103, 0.8079], ["Al", 0.1947, 0.628, 0.9236], ["Al", 0.7641, 0.0095, 0.5984], ["Al", 0.4562, 0.7988, 0.8068], ["O", 0.5806, 0.6468, 0.5584], ["O", 0.6424, 0.3414, 0.6182], ["Al", 0.1264, 0.7759, 0.5839], ["O", 0.3679, 0.4371, 0.977], ["Al", 0.6013, 0.5477, 0.5163], ["O", 0.9769, 0.0307, 0.8004], ["O", 0.3055, 0.2294, 0.4893], ["O", 0.6558, 0.6129, 0.9705], ["Al", 0.0408, 0.0429, 0.5788], ["O", 0.671, 0.6389, 0.7285], ["O", 0.0414, 0.1878, 0.8634], ["O", 0.4755, 0.7452, 0.9426], ["O", 0.9926, 0.5601, 0.8169], ["O", 0.3542, 0.3102, 0.5607], ["O", 0.1549, 0.1067, 0.5524], ["O", 0.7171, 0.7816, 0.5008], ["O", 0.6326, 0.2101, 0.6999], ["O", 0.3618, 0.9726, 0.9018], ["O", 0.6926, 0.0883, 0.6371], ["Mg", 0.1771, 0.0171, 0.9243], ["O", 0.2777, 0.6832, 0.4813], ["Al", 0.3634, 0.3239, 0.6148], ["O", 0.2899, 0.0874, 0.9646], ["O", 0.6892, 0.7541, 0.8926], ["O", 0.6814, 0.057, 0.5488], ["Al", 0.7487, 0.1026, 0.7053], ["O", 0.3964, 0.3458, 0.8607], ["O", 0.8744, 0.3927, 0.4578], ["Al", 0.3238, 0.0614, 0.7541], ["O", 0.1225, 0.6464, 0.5532], ["O", 0.374, 0.8911, 0.4586], ["Al", 0.5658, 0.3221, 0.7308], ["O", 0.1572, 0.628, 0.7185], ["O", 0.3649, 0.5761, 0.5569], ["O", 0.361, 0.8739, 0.99], ["O", 0.3332, 0.1558, 0.8016], ["O", 0.5165, 0.8203, 0.6872], ["Al", 0.6039, 0.6613, 0.9216], ["O", 0.7947, 0.2334, 0.4989], ["O", 0.8849, 0.8714, 0.7614], ["O", 0.9864, 0.7848, 0.9541], ["O", 0.0601, 0.6236, 0.8971], ["O", 0.6993, 0.3804, 0.7521], ["Al", 0.7636, 0.5045, 0.7256], ["O", 0.2645, 0.8098, 0.6977]]}, "definitions": "The barrier for holes is the channel's valence edge less the insulator's, and that for electrons is the insulator's conduction edge less the channel's. By our own rule, the glass's valence edge passes over one filled level for every 20 anions, which in oxides usually puts it 0.2 to 0.7 eV under the highest, and with nitrogen can put it further. Its conduction edge passes over up to as many empty levels that are spread over fewer than ten atoms.", "run_times": ["r²SCAN and HSE06 on the channel's crystal in our DFT code (8 atoms): 44 s on 16 vCPUs (Intel Xeon).", "melt, quench and vibrations of the glass with PET-MAD, 6 runs (125 atoms): 3,907 to 4,171 s each on 4 vCPUs (AMD EPYC).", "r²SCAN relaxation of the glass in our DFT code, 6 runs (125 atoms): 93 to 195 s each on 16 vCPUs (AMD EPYC).", "levels of the glass in our DFT code, once with HSE06 and twice with dielectric-dependent PBE0, 6 runs (125 atoms): 194 to 330 s each on 16 vCPUs (AMD EPYC).", "melt and quench of the insulator on the channel with PET-MAD, 10 runs (256 atoms): 741 to 1,658 s each on 16 vCPUs (AMD EPYC, Intel Xeon).", "r²SCAN relaxation of the stack in our DFT code, 10 runs (256 atoms): 198 to 446 s each on 16 vCPUs (AMD EPYC, Intel Xeon)."]}